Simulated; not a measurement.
{"step": "Ru(Cp)* → Ru* + (Cp)*", "abbreviations": {"Cp": "cyclopentadienyl, C5H5"}, "face": "Ru(0001)", "about": "Part of a network of reactions for the thermal atomic layer deposition of Ru on itself. The slab was cut from the crystal at rev-vdW-DF2's lattice (a = 2.711, c = 4.276 Å), and is 6.4 Å thick, with its lowest 50% of atoms held. In rev-vdW-DF2's tests of this slab with Cl, CO and an adatom, a finer k-mesh than the energies' moved an energy of adsorption by up to 0.01 eV (0.5%), a wider cell (where the site was the same) by 0.01 eV (0.6%), and more held layers by 0.07 eV (3.3%), where the percentages are of those energies' mean size.", "method": "Plane-wave PAW DFT in our DFT code. rev-vdW-DF2 made the structures and vibrations, from starts that learned potentials proposed, and r²SCAN+rVV10, optB88-vdW and RPBE are single points on those structures. optB88-vdW is close kin to rev-vdW-DF2, so their agreement shows little, and RPBE has no dispersion, so it binds large fragments too weakly. A star marks what is adsorbed. Each fragment is alone in its cell on a clean face, where a film that grows is crowded and rough. Energies are electronic, with no zero-point energy unless they say so. The slab is Ru64, with its lowest 32 atoms held, in a cell of 1.02 nm² by 25 Å, with a dipole correction. Its k-mesh is 2×2 shifted for structures and 3×3 shifted for energies, which are extrapolated from a Gaussian smearing of 0.2 eV. Each energy had a search for lower electronic states. rev-vdW-DF2's also tested for a magnet, and the other methods have spin only where it found one. Wavenumbers are with the slab held still, so by the reduced mass the stretch of a bond to one of its atoms is too low, by up to about half where that atom is much the lighter. Reactants and products are each at their lowest found, and apart, from runs that aren't among those timed here. Atoms count as bonded within 1.22 times the sum of their covalent radii plus 0.1 Å, and hollows of different stacking aren't told apart.", "search": "The learned potential PET-MAD began 64 scans, and refined the lowest, which it also tried at 24 other places. Another learned potential climbed from 32 copies of the lowest tops. DFT tried 1 of the lowest paths, and a lower one may exist. Moves between sites and conformers are taken to be faster than the step. One calculator jumped between all these structures, which is the likely cause of any warning on its trajectory's energy.", "known_errors": ["Against 15 barriers of small molecules on Ru, Rh, Ir and NiAl, derived from measurements (three are those of functionals that match molecular beams, one of them RPBE), the mean absolute error was 0.41 eV (46% of the mean size) in rev-vdW-DF2, 0.50 (55%) in r²SCAN+rVV10, 0.35 (39%) in optB88-vdW and 0.16 (18%) in RPBE. On average rev-vdW-DF2 put the 7 from the gas 0.56 eV (77%) too low, the 5 splittings on the surface 0.29 eV (31%) too low and the 3 recombinations 0.28 eV (22%) too high. In rev-vdW-DF2, 29 differences between them of over 0.2 eV (0.87 on average) were 58% off, and 86% had the right sign. So rev-vdW-DF2 missed our pass mark (0.2 eV and 25%, with differences under 50% off and 85% right in sign). RPBE met it. Trends between faces are barely tested. No measured case had a halogen, a precursor or a large ligand, or was on Mo or a silicide.", "In all 26 whole reactions that were checked against tabulated enthalpies (of metal halides, carbonyls and RuO₄), all four methods put the way from the gaseous precursor to the film too far uphill, by a mean 1.6 to 1.9 eV a molecule (47% to 57% of the mean size). Their spread doesn't show this error, and how it's shared among the steps is unknown.", "A random 162 steps were searched again on PET-MAD alone, about three times as hard and from another seed. In rev-vdW-DF2 its top was over 0.1 eV lower (about 14% of a typical barrier) in 24, and that much higher in 11. Only 10 of the lower ones were converged saddles that lead to the products, and those were at most 0.5 eV lower.", "As a test of the program alone, VASP made r²SCAN+rVV10 single points on the same structures for 1099 steps of smaller fragments without spin. Its barriers differed from our DFT code's by a mean 0.004 eV (0.6% of their mean size), and by at most 0.03."], "outcome": "The top is a saddle that was converged on DFT's forces, with a negative curvature along its mode. DFT relaxations from its two sides gave the structures before and after it. Those could stop at 0.05 eV/Å, so either may be a shelf and no true minimum. It's the highest point of a path of several stages, not all of which DFT followed.", "top_above_the_reactants_eV": {"r²SCAN+rVV10": 0.92, "optB88-vdW": 0.97, "RPBE": 1.57}, "reaction_energy_eV": {"rev-vdW-DF2": -0.05, "r²SCAN+rVV10": -0.04, "optB88-vdW": 0.06, "RPBE": 0.59, "range": "0.64 eV, 346% of their mean size (0.11 eV without RPBE)", "signs": "differ"}, "rates": {"about": "By transition-state theory, at kT/h over the highest in free energy of the top and the two sides, with no tunnelling, diffusion or count of equivalent paths. Where two fragments meet, a constant is per site, and is to be multiplied by both coverages. The adsorbate's atoms vibrate harmonically on a rigid slab, with imaginary modes and those under 50 cm⁻¹ raised to that, which understates the entropy of what is loosely bound.", "°C": [200, 300, 400], "forward": {"rev-vdW-DF2_zero_point_change_to_the_top_eV": -0.1, "rev-vdW-DF2_prefactor_over_the_top_at_300_°C_per_s": "2.3e+11", "log10_rate_constant_per_s": {"rev-vdW-DF2": [3.1, 4.6, 5.6], "r²SCAN+rVV10": [2.5, 4.1, 5.2], "optB88-vdW": [2.0, 3.6, 4.8], "RPBE": [-4.3, -1.6, 0.3], "range": [7.4, 6.2, 5.3], "range_without_RPBE": [1.1, 1.0, 0.8]}}, "backward": {"rev-vdW-DF2_zero_point_change_to_the_top_eV": -0.03, "rev-vdW-DF2_prefactor_over_the_top_at_300_°C_per_s": "1.8e+12", "log10_rate_constant_per_s": {"rev-vdW-DF2": [2.8, 4.5, 5.7], "r²SCAN+rVV10": [2.3, 4.0, 5.3], "optB88-vdW": [2.8, 4.5, 5.7], "RPBE": [2.2, 3.9, 5.2], "range": [0.6, 0.6, 0.5], "range_without_RPBE": [0.5, 0.5, 0.4]}}}, "in_rev-vdW-DF2": {"apart": {"Ru(Cp)*": "Ru to 3 Ru", "Ru*": "Ru to 3 Ru", "(Cp)*": "C to 1 Ru (×5)"}, "along_the_path": {"before": {"eV_against_the_top_on_the_structures_mesh": -0.46, "parting_Ru1–C2_Å": 2.05, "bonded": "Ru to 3 Ru; C to 1 Ru (×4)"}, "top": {"eV_against_the_top_on_the_structures_mesh": 0.0, "parting_Ru1–C2_Å": 2.73, "bonded": "Ru to 3 Ru; C to 1 Ru (×5)"}, "after": {"eV_against_the_top_on_the_structures_mesh": -0.17, "parting_Ru1–C2_Å": 3.46, "bonded": "Ru to 3 Ru; C to 1 Ru (×5)"}}, "at_the_top": {"bonds_to_the_slab_Å": {"Ru1–Ru(s)": [2.32, 2.35, 2.58], "C2–Ru(s)": [2.25], "C4–Ru(s)": [2.34], "C6–Ru(s)": [2.15], "C8–Ru(s)": [2.54], "C10–Ru(s)": [2.2]}, "own_bonds_Å": {"C2–C4": 1.44, "C4–C6": 1.47, "C6–C8": 1.45, "C2–C10": 1.49, "C8–C10": 1.45}, "bader_charge_e": -0.43, "bader_charges_e": {"Ru1": -0.02, "C2": -0.14, "C4": -0.12, "C6": -0.12, "C8": -0.13, "C10": -0.12}, "work_function_eV": {"clean": 5.3, "with_it": 4.27}, "d_band_centre_of_the_bonded_atoms_when_clean_eV": -1.46, "largest_move_of_a_slab_atom_Å": 0.18, "wavenumbers_cm-1": "61i 77 92 118 130 199 255 279 352 556 582 726 732 737 755 776 867 885 891 946 969 1010 1019 1192 1249 1275 1308 1329 2777 3020 3071 3080 3083", "structure_Å": "Ru1 0.00 0.00 1.76; C2 0.73 2.58 2.28; H3 0.29 1.81 2.96; C4 0.11 3.87 2.21; H5 -0.89 4.09 2.61; C6 1.16 4.89 2.14; H7 1.05 5.88 2.59; C8 2.43 4.19 2.10; H9 3.38 4.66 2.37; C10 2.20 2.76 2.19; H11 2.90 2.09 2.68; Ru(s) 1.50 0.36 0.02; Ru(s) -0.05 -2.00 0.13; Ru(s) -1.56 0.39 0.05; Ru(s) -0.04 2.75 0.17; Ru(s) 1.32 5.11 0.00; Ru(s) 2.67 2.72 0.04"}}, "run_times": ["a search for a fragment's poses with the learned potential PET-MAD (75 atoms): 239 s on 16 vCPUs (AMD EPYC).", "a search for a step's saddles with the learned potential PET-MAD (75 atoms): 2,708 s on 16 vCPUs (AMD EPYC).", "rev-vdW-DF2 search for a saddle and its ends in our DFT code, with the learned potential PET-MAD choosing the steps (75 atoms): 409 s on 16 vCPUs (AMD EPYC).", "rev-vdW-DF2 relaxation of a slab in our DFT code (64 atoms): 29 s on 16 vCPUs (AMD EPYC).", "rev-vdW-DF2 single point on a slab in our DFT code, with a search for lower electronic states, 3 runs (64 to 75 atoms): 18 to 319 s each on 16 vCPUs (AMD EPYC).", "r²SCAN+rVV10 single point on a slab in our DFT code, with a search for lower electronic states, 2 runs (64 to 75 atoms): 115 to 145 s each on 16 vCPUs (AMD EPYC).", "optB88-vdW single point on a slab in our DFT code, with a search for lower electronic states, 2 runs (64 to 75 atoms): 35 to 85 s each on 16 vCPUs (AMD EPYC).", "RPBE single point on a slab in our DFT code, with a search for lower electronic states, 2 runs (64 to 75 atoms): 31 to 39 s each on 16 vCPUs (AMD EPYC).", "searches for saddles and their ends with a learned potential, and not DFT (75 atoms): 24 s on one shared H100.", "rev-vdW-DF2 force constants of an adsorbate by finite differences in our DFT code, 2 runs (75 atoms): 400 to 503 s each on 16 vCPUs (AMD EPYC)."]}